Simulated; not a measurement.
{"formula": "Ca3Cu2O4Br2", "space_group": "I4/mmm", "property": "lattice thermal conductivity", "of": {"temperature_K": 300}, "method": {"name": "the phonons' Boltzmann equation with three-phonon, four-phonon and isotope scattering but none by spins, and wave-like tunnelling between branches, on forces from r²SCAN+rVV10", "program": "The DFT code, phono3py 4.13 and FourPhonon 1.3, with our own scripts for the force constants", "known_error": "In our test of r²SCAN+rVV10 near 300 K on 14 crystals of layers or chains, and none of molecules, it was typically a factor of 1.4 from the measured value, and mostly too high. None of those was a metal or a magnet, or held hydrogen."}, "notes": ["The crystal is taken as perfectly ordered, and any mixing of its elements on one kind of site, as in a solid solution, would usually lower the conductivity, and greatly if their masses differ widely.", "The conductivity is a mean over directions, for the perfect lattice as it is at 0 K, whether or not that survives to this temperature.", "The force constants were fitted to the forces in 42 randomly displaced supercells, with Born charges found by perturbation theory with PBEsol+U, on the crystal as relaxed in that, with a U of 7 eV on Cu.", "Across weak bonds the value is the least sure: in three layered crystals, other random supercells moved it by 11 to 24%, and the ratio of the best direction to the worst by up to 37%.", "The strongest bonds set the cubic forces' share, which says little of a loosely held atom.", "The carriers' medians are weighted by the heat that each mode carries, and that of the free path needn't be the product of the other two. These medians follow whichever modes still carry the heat, so more scattering can raise them.", "The carriers' speed along a direction is only its part that way, and the figures that name no direction are of the mean.", "Branches are counted from the lowest at each wavevector.", "The phonons' mesh has 726 wavevectors, and a listed mode's share of the heat is that of all its equivalent wavevectors together. The modes nearest Γ also stand for the longer waves that the mesh misses, so their shares, and those of the lowest frequencies, depend on the mesh.", "Tunnelling between branches is in the conductivity, and is left out of the shares of the heat and of the medians.", "An element's sites are numbered in the order in which the structure lists them.", "The heat capacity and the diffusivity too are the vibrations' alone.", "Wavevectors q are in the reciprocal axes of the conventional cell.", "The remaining notes are on the crystal's structure and ground state.", "Without a U, the gap in r²SCAN+rVV10 of a compound with moments on an open d shell can be several times too narrow.", "r²SCAN+rVV10 can choose the wrong magnetic order, or give one to a crystal that really has none."], "structure": {"cell": {"a": 3.838, "c": 23.416}, "sites": [["Ca", "2a", 0, 0, 0], ["Ca", "4e", 0, 0, 0.1326], ["Cu", "4e", 0, 0, 0.4348], ["O", "8g", 0, 0.5, 0.0675], ["Br", "4e", 0, 0, 0.3078]], "relaxed_in": "r²SCAN+rVV10", "starting_structure": "a calculated one from the Materials Project"}, "values": {"conductivity_W_per_m_K": 4.0, "conductivity_by_axis_W_per_m_K": {"a": 5.6, "b": 5.6, "c": 0.92}, "isotopically_pure_conductivity_W_per_m_K": 4.1, "conductivity_in_100_nm_grains_W_per_m_K": 3.4, "conductivity_by_axis_within_one_100_nm_grain_W_per_m_K": {"a": 4.8, "b": 4.8, "c": 0.61}, "frequency_below_which_heat_is_carried_in_100_nm_grains_cm-1": {"50%": 123, "90%": 329}, "percent_of_heat_by_the_lowest_three_branches_in_100_nm_grains": 33, "lattice_thermal_diffusivity_mm2_per_s": 1.8, "isochoric_heat_capacity_MJ_per_m3_K": 2.29, "heat_carriers": {"median_free_path_nm": 6.8, "median_speed_km_per_s": 2.7, "median_lifetime_ps": 3.1, "percent_of_heat_capacity_that_carries_half_the_heat": 4.0}, "heat_carriers_along_the_best_direction": {"median_speed_km_per_s": 2.3, "median_lifetime_ps": 3.0, "percent_of_heat_capacity_that_carries_half_the_heat": 2.7}, "heat_carriers_along_the_worst_direction": {"median_speed_km_per_s": 1.8, "median_lifetime_ps": 23, "percent_of_heat_capacity_that_carries_half_the_heat": 0.05}, "frequency_below_which_heat_is_carried_cm-1": {"50%": 99, "90%": 312}, "percent_of_heat_by_frequency_cm-1": {"0 to 100": 50, "100 to 200": 27, "200 to 300": 12, "300 to 400": 4, "400 to 500": 1, "500 to 600": 6, "over 600": 1}, "percent_of_heat_by_branch": {"1": 13, "2": 16, "3": 12, "4": 6, "5": 4, "6": 2, "7 to 33": 47}, "modes_that_carry_the_most_heat": [{"branch": 3, "at": "q = (1/11, 0, 1/3)", "equivalent_wavevectors": 8, "frequency_cm-1": 52, "speed_km_per_s": 5.3, "lifetime_ps": 11, "percent_of_heat": 3.6}, {"branch": 2, "at": "q = (1/11, 0, 1/3)", "equivalent_wavevectors": 8, "frequency_cm-1": 34, "speed_km_per_s": 3.7, "lifetime_ps": 19, "percent_of_heat": 3.2}, {"branch": 3, "at": "q = (1/11, 0, 0)", "equivalent_wavevectors": 4, "frequency_cm-1": 50, "speed_km_per_s": 5.4, "lifetime_ps": 13, "percent_of_heat": 2.8}, {"branch": 2, "at": "q = (1/11, 0, 0)", "equivalent_wavevectors": 4, "frequency_cm-1": 33, "speed_km_per_s": 3.8, "lifetime_ps": 25, "percent_of_heat": 2.7}, {"branch": 4, "at": "q = (1/11, 0, 2/3)", "equivalent_wavevectors": 8, "frequency_cm-1": 56, "speed_km_per_s": 5.2, "lifetime_ps": 9.3, "percent_of_heat": 2.2}, {"branch": 3, "at": "q = (0, 0, 1/3)", "equivalent_wavevectors": 2, "frequency_cm-1": 13, "speed_km_per_s": 2.7, "lifetime_ps": 150, "percent_of_heat": 2.0}, {"branch": 11, "at": "q = (2/11, 1/11, 2/3)", "equivalent_wavevectors": 16, "frequency_cm-1": 153, "speed_km_per_s": 5.7, "lifetime_ps": 3.0, "percent_of_heat": 1.5}, {"branch": 2, "at": "q = (1/11, 1/11, 1/3)", "equivalent_wavevectors": 8, "frequency_cm-1": 42, "speed_km_per_s": 3.4, "lifetime_ps": 12, "percent_of_heat": 1.4}], "heat_capacity_weighted_anharmonic_linewidth_percent_of_frequency": 3.2, "cubic_forces_at_classical_thermal_displacements_percent_of_harmonic": 17, "four_phonon_percent_of_heat_carrying_phonons_scattering": 10, "tunnelling_percent_of_conductivity": 7}, "ground_state": {"method": "r²SCAN+rVV10", "program": "dft", "energy_above_hull_meV_per_atom": 0, "magnetic_order": "antiferromagnetic"}, "notes_on_the_results": {"notes": ["The forces are those of the antiferromagnetic state that was calculated, at 0 K. Its spins then have less symmetry than the crystal, so the fit averages the force constants over their domains, and misses the harmonic forces by 1.0%. Heat that the spins carry is left out, and so is their scattering of phonons. That scattering would lower the lattice's part, above all where the spins are disordered. In our test at 300 K, MnF₂, MnO and MnTe, and NiO and Fe₂O₃ with a U, came out at 0.7 to 1.4 times their measured conductivities, but Cr₂O₃ at 3.4 times.", "The conductivity would be 12% higher without four-phonon scattering, and 3% lower in the relaxation-time approximation.", "Our own correction for the longest sound waves, which phono3py's mesh samples poorly, gives 8% of the conductivity.", "The grains' walls are taken to scatter every phonon. The conductivity in grains includes 0.27 W/(m K) of tunnelling, which was calculated again with the walls' scattering added to the modes' widths. The values by axis within one grain include tunnelling.", "Tunnelling isn't calculated again for the mean values without four-phonon scattering and with one isotope of each element, but is held at 0.27 W/(m K).", "By the fitted force constants, the lowest optical mode at Γ is 58 cm⁻¹, moving the atoms mostly perpendicular to c, with 56% of its kinetic energy on Br, 22% on Ca (22% on Ca2) and 15% on Cu; and the lowest mode of the waves that double the cell, at the zone-boundary point q = (0, 0, 1), is 25 cm⁻¹, moving the atoms mostly perpendicular to c, with 33% of its kinetic energy on Cu, 29% on Ca (18% on Ca2 and 11% on Ca1), 22% on Br and 16% on O. Under 40 cm⁻¹ the fit can be off by tens of cm⁻¹, and can hide a weak instability. A mode can be low because its atoms are heavy, so these shares needn't show which atom is held most loosely.", "A separate calculation of its harmonic spectrum, by frozen waves, found no imaginary mode at its own wavevectors."]}, "run_times": {"this_property": ["Drawing of randomly displaced supercells: 1 s on 4 vCPUs (AMD EPYC).", "r²SCAN+rVV10 single point, 46 runs (spin-polarised): from 30 s (66 atoms, 12 k-points) to 2.1 min (110 atoms, 12 k-points) on 16 vCPUs, summing to 44 min.", "PBEsol+U single point, 4 runs (22 atoms, spin-polarised): from 10 s (20 k-points, light settings) to 19 s (36 k-points) on 4 vCPUs (AMD EPYC), summing to 60 s.", "PBEsol+U search for the lowest filling of the orbitals, 2 runs (22 atoms, 9 k-points, spin-polarised, light settings): 7 to 18 s each on 4 vCPUs (AMD EPYC).", "PBEsol+U relaxation, 2 runs (22 atoms, spin-polarised): 13 s (100 k-points, 2 steps) and 19 s (36 k-points, 7 steps) on 16 vCPUs (AMD EPYC).", "PBEsol+U single point with band energies, 4 runs (22 atoms, 100 k-points, spin-polarised): from 17 s (bands at 17 k-points) to 44 s (bands at 91 k-points) on 16 vCPUs (AMD EPYC), summing to 1.9 min.", "PBEsol+U DFPT permittivity and Born charges with their ground state (22 atoms, 72 k-points, further k-points of its own for the field's response, spin-polarised): 62 s on 16 vCPUs (AMD EPYC).", "phono3py and FourPhonon, phonon Boltzmann transport with three-phonon scattering and randomly sampled four-phonon processes, after a fit of force constants to given forces (11 atoms, 726 three-phonon q-points): 3.2 min on 16 vCPUs (AMD EPYC).", "Together these used 14 vCPU-hours."]}}